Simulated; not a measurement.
{"formula": "NbVW", "space_group": "P4/nmm", "property": "orbital make-up of the electronic states", "method": {"name": "r²SCAN, with Löwdin's projections of the states", "program": "our DFT code", "known_error": "In our tests on 61 crystals, our DFT code and VASP agreed within 0.05 eV on a centre and 1 point on a share nine times in ten, but another choice of orbitals often changes a share by 10 to 60% of itself, and typically moves a centre by 0.1 eV, or by 0.3 for an early metal's d and 0.7 for a metal's p."}, "notes": ["Our DFT code projects the states on free atoms' orbitals, made orthogonal by Löwdin's method, and our own script averages over energy, so counts and shares are approximate.", "A shell's centre is the mean energy of the middle 80% of its filled states, over all its element's atoms, and its marks are the means around their 10% and 90% points. Its count includes its share of the bonds, so a formally empty shell has one too.", "Energies are from the Fermi level, and states are counted down to −17 eV. A shell may have gaps between its marks, so its centre is a mean and needn't be a level. Weight in a distant band can pull a mark far out, and the centre too.", "Densities of states are of both spins, and are converged to about 5%, except beside narrow peaks and in dips. Those at the Fermi level are averaged over about 0.1 eV, so beside a steep edge they take in its tail.", "The rest of the states lies in shells that aren't named, such as most elements' outer s, or in no orbital, as between the atoms. Most metals' empty p shells aren't projected on, so their neighbours' counts and shares take in part of that weight.", "These states are calculated without spin–orbit coupling, which would split W 5d."], "caution": "The crystal's structure or ground state is in some doubt; see the notes after the results.", "values": {"filled_shells": {"Nb 4d": {"electrons_per_atom": 4.3, "centre_eV": -2.03, "lower_mark_eV": -4.0, "upper_mark_eV": -0.4}, "V 3d": {"electrons_per_atom": 3.9, "centre_eV": -1.42, "lower_mark_eV": -3.3, "upper_mark_eV": -0.3}, "W 5d": {"electrons_per_atom": 5.0, "centre_eV": -2.12, "lower_mark_eV": -3.8, "upper_mark_eV": -0.6}}, "states_at_the_fermi_level_per_eV_per_atom": 1.07, "mean_states_per_eV_per_atom_in_ranges_from_the_fermi_level": {"−1.5 to 0 eV": 1.39, "−0.3 to 0 eV": 1.21, "0 to 0.3 eV": 0.88, "0 to 1.5 eV": 0.6}, "shares_at_the_fermi_level_percent": {"V 3d": 41, "Nb 4d": 25, "W 5d": 21, "the rest": 13}, "states_at_the_fermi_level_per_eV_per_atom_of_its_element": {"Nb 4d": 0.8, "V 3d": 1.31, "W 5d": 0.68}}, "structure": {"origin_choice": 2, "cell": {"a": 3.158, "c": 9.433}, "sites": [["Nb", "2c", 0.25, 0.25, 0.0927], ["V", "2c", 0.25, 0.25, 0.42], ["W", "2c", 0.25, 0.25, 0.734]], "relaxed_in": "r²SCAN", "starting_structure": "a calculated one from the Alexandria database"}, "ground_state": {"method": "r²SCAN", "program": "our DFT code", "energy_above_hull_meV_per_atom": 79, "magnetic_order": "none"}, "notes_on_the_results": {"notes": ["Within 1.5 eV of the Fermi level the density of states, per eV and atom and averaged over about 0.1 eV, is highest (1.56) at −0.55 eV. It stays above half of that from −2.28 to +0.23 eV, which reaches beyond those 1.5 eV. Within 1.5 eV of the Fermi level it is lowest (0.38) at +0.55 eV.", "The remaining notes are on the crystal's structure and ground state.", "Another structure of this formula, one built by analogy with a form of NbVCr, in space group Imma, lies 66 meV per atom below the crystal."]}, "run_times": {"this_property": ["Our DFT code, r²SCAN single point with density of states (6 atoms, 484 k-points, 3,087-point k-mesh for the density of states): 38 s on 4 vCPUs (Intel Xeon)."]}}